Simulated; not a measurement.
{"formula": "SrNiPdAs2", "space_group": "I4/mmm", "property": "Bader charges", "method": {"name": "r²SCAN, with Bader's analysis of the density", "program": "our DFT code", "known_error": "In our tests on over 100 crystals, our DFT code's and VASP's mean charges of an element differed by 0.01 e in the median, and by about 0.3 e at most, in perchlorates, where our DFT code's match a calculation with all the electrons."}, "notes": ["Sites are numbered by element in the order of the structure's list, and are given only where an element's atoms differ by 0.05 e or more.", "A Bader charge is not an oxidation state: in a salt it's usually smaller, and in an alloy it also counts how the atoms share the space.", "Our own script averages the atoms' charges, and gives any maximum of the density on a bond between two like atoms of a non-metal or metalloid to those atoms.", "Electrons between the atoms, as in an electride, count as an atom's unless the density has a maximum there."], "structure": {"cell": {"a": 4.318, "c": 19.691}, "sites": [["Sr", "4e", 0, 0, 0.126], ["Ni", "4e", 0, 0, 0.3037], ["Pd", "4c", 0, 0.5, 0], ["As", "4d", 0, 0.5, 0.25], ["As", "4e", 0, 0, 0.4247]], "relaxed_in": "r²SCAN", "starting_structure": "a calculated one, made by putting other elements into a structure from the Materials Project or the Crystallography Open Database and relaxing it with the learned potential PET-OMat"}, "values": {"mean_charges_e": {"Sr": 1.41, "Ni": -0.09, "Pd": -0.29, "As": -0.52}, "charges_of_unlike_sites_e": {"As1": -0.47, "As2": -0.56}, "mean_basin_volumes_Å3": {"Sr": 17.2, "Ni": 13.8, "Pd": 19.4, "As": 20.7}}, "ground_state": {"method": "r²SCAN", "program": "our DFT code", "energy_above_hull_meV_per_atom": 0, "magnetic_order": "none"}, "run_times": {"this_property": ["Our DFT code, r²SCAN single point with Bader charges (10 atoms, 512 k-points): 32 s on 4 vCPUs (AMD EPYC)."]}}